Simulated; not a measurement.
{"material": "amorphous Ge₀.₉Si₀.₁O₂ on Ge", "family": "amorphous insulators on silicon, germanium and other cubic channels", "design": {"channel": "Ge", "host": "Ge", "guest": "Si", "share": 0.1, "nitrogen": 0}, "what": "one periodic stack of amorphous Ge₀.₉Si₀.₁O₂ and Ge(001), with two interfaces", "formula": "Ge130O110Si5", "method": "A stack is periodic, with two abrupt interfaces on Ge(001), and has no native oxide, interlayer, hydrogen or fixed charge. The insulator has just enough extra anions to take the electrons of the faces' cut bonds. The insulator was melted and quenched between the faces by the learned potential PET-MAD, with every mass set to 25 u, under restraints that keep the channel whole, its back bonds free of anions, the anions apart and the film unpolarised. Then r²SCAN relaxed it for up to about eight steps at one k-point, with the channel's inner planes held, and lined up the two sides by the potentials at their atoms. The insulator's edges are medians over 6 cells of the glass alone, which PET-MAD quenched and r²SCAN relaxed. They are from PBE0 with 1/ε∞ of exact exchange, in one snapshot of PET-MAD's zero-point and 300 K vibrations. The channel's edges are HSE06's at r²SCAN's lattice, with the valence edge raised as spin–orbit coupling raises r²SCAN's. The code is our DFT code, but for the channel's lattice and spin–orbit shift and the glass's ε∞, which are VASP's.", "check_against_measurements": {"summary": "This method failed its check, against internal photoemission from one group on 12 channels and photoemission from seven groups on silicon. Between channels, a change in the insulator's conduction edge over the channel's valence edge was 0.68 eV off (root mean square), where 0.5 was allowed and predicting no change gives 0.70. A change of insulator was 0.69 eV off for electrons, against 0.64, and 0.87 for holes, against 0.92. Without silica, both were about twice as far off as predicting no change. Against internal photoemission, the conduction edges of insulators other than silica lay 0.5 eV too low on silicon, on average, and 0.5 eV too high on germanium. Barriers for holes were 0.7 eV too high on average, and Al₂O₃'s and HfO₂'s on silicon 0.9 to 2.3 eV too high. Nine of the alloy channels weren't compared, SiGe among them. The channel's gap, which the barrier for electrons subtracts, is unchecked, as are the density, the permittivity and the bonds.", "properties": {}}, "caveats": ["The potential feels no long-range field, and it sets where the ions near the interface end up, and so the interface's dipole. Melting eight pairs again in r²SCAN moved their mean barriers by up to 0.7 eV, and the standard errors leave that out.", "A stack has a gap if r²SCAN gives it over 0.3 eV at its one k-point. The others are averaged in, and the mean is unsound if they are the majority.", "By our own rule, a cell is partly crystallised if its cations' strongest Bragg peak is over half a perfect crystal's. Glassy ones have 0.15 to 0.4 of it, and some lie between.", "The hybrid's gaps of these glasses can miss those of real films by about 2 eV either way. Silica's is 9.9 eV against a measured 8.9 (Afanas'ev and Stesmans, 2000)."], "this_stack": {"electron_barrier_ev": 1.987, "hole_barrier_ev": 4.657, "r2scan_gap_at_one_k_point_ev": 0.227}, "mean_of_all_stacks": {"electron_barrier_ev": 1.56, "hole_barrier_ev": 5.084, "percent_with_a_gap": 50.0}, "partly_crystallised": false, "strongest_bragg_peak_of_the_cations": 0.192, "mean_atom_of_the_channel_faces": {"bonds_to_insulator_anions": 2.125, "bonds_to_insulator_cations": 0.0, "bonds_along_the_face": 0.0, "share_with_under_four_bonds": 0.0}, "largest_force_left_ev_angstrom": 0.084, "quench_ps": 14.1, "structure_from_learned_potential": {"lattice_angstrom": [[11.361, 0.0, 0.0], [0.0, 11.361, 0.0], [0.0, 0.0, 36.099]], "sites_fractional": [["Ge", 0.021, 0.0201, 0.3992], ["Ge", 0.2095, 0.2416, 0.3883], ["Ge", 0.0195, 0.5358, 0.3899], ["Ge", 0.2362, 0.7358, 0.3935], ["Ge", 0.5157, 0.0378, 0.4028], ["Ge", 0.7401, 0.2272, 0.3872], ["Ge", 0.5144, 0.5264, 0.3944], ["Ge", 0.7264, 0.7359, 0.3954], ["Ge", 0.1131, 0.3839, 0.3498], ["Ge", 0.37, 0.1282, 0.3579], ["Ge", 0.124, 0.8794, 0.3542], ["Ge", 0.374, 0.6276, 0.3537], ["Ge", 0.622, 0.378, 0.3557], ["Ge", 0.8811, 0.1135, 0.3512], ["Ge", 0.6139, 0.8833, 0.3594], ["Ge", 0.8711, 0.6381, 0.3533], ["Ge", 0.9946, 0.2493, 0.3133], ["Ge", 0.2533, 0.0008, 0.3159], ["Ge", 0.0009, 0.7552, 0.3143], ["Ge", 0.2521, 0.5015, 0.3144], ["Ge", 0.4968, 0.2515, 0.3167], ["Ge", 0.7451, 0.9944, 0.3158], ["Ge", 0.4995, 0.7546, 0.3164], ["Ge", 0.7502, 0.5009, 0.316], ["Ge", 0.125, 0.125, 0.2754], ["Ge", 0.375, 0.375, 0.2754], ["Ge", 0.125, 0.625, 0.2754], ["Ge", 0.375, 0.875, 0.2754], ["Ge", 0.625, 0.125, 0.2754], ["Ge", 0.875, 0.375, 0.2754], ["Ge", 0.625, 0.625, 0.2754], ["Ge", 0.875, 0.875, 0.2754], ["Ge", 0.0, 0.0, 0.236], ["Ge", 0.25, 0.25, 0.236], ["Ge", 0.0, 0.5, 0.236], ["Ge", 0.25, 0.75, 0.236], ["Ge", 0.5, 0.0, 0.236], ["Ge", 0.75, 0.25, 0.236], ["Ge", 0.5, 0.5, 0.236], ["Ge", 0.75, 0.75, 0.236], ["Ge", 0.125, 0.375, 0.1967], ["Ge", 0.375, 0.125, 0.1967], ["Ge", 0.125, 0.875, 0.1967], ["Ge", 0.375, 0.625, 0.1967], ["Ge", 0.625, 0.375, 0.1967], ["Ge", 0.875, 0.125, 0.1967], ["Ge", 0.625, 0.875, 0.1967], ["Ge", 0.875, 0.625, 0.1967], ["Ge", 0.0, 0.25, 0.1574], ["Ge", 0.25, 0.0, 0.1574], ["Ge", 0.0, 0.75, 0.1574], ["Ge", 0.25, 0.5, 0.1574], ["Ge", 0.5, 0.25, 0.1574], ["Ge", 0.75, 0.0, 0.1574], ["Ge", 0.5, 0.75, 0.1574], ["Ge", 0.75, 0.5, 0.1574], ["Ge", 0.125, 0.125, 0.118], ["Ge", 0.375, 0.375, 0.118], ["Ge", 0.125, 0.625, 0.118], ["Ge", 0.375, 0.875, 0.118], ["Ge", 0.625, 0.125, 0.118], ["Ge", 0.875, 0.375, 0.118], ["Ge", 0.625, 0.625, 0.118], ["Ge", 0.875, 0.875, 0.118], ["Ge", 0.9994, 0.9979, 0.0793], ["Ge", 0.2549, 0.249, 0.0782], ["Ge", 0.0047, 0.4989, 0.0764], ["Ge", 0.2505, 0.7473, 0.0777], ["Ge", 0.5145, 0.9854, 0.0781], ["Ge", 0.75, 0.247, 0.0779], ["Ge", 0.4987, 0.5074, 0.0803], ["Ge", 0.7618, 0.7361, 0.076], ["Ge", 0.1368, 0.3777, 0.0383], ["Ge", 0.366, 0.0945, 0.0435], ["Ge", 0.1035, 0.8533, 0.0406], ["Ge", 0.392, 0.6391, 0.0385], ["Ge", 0.6164, 0.3769, 0.0425], ["Ge", 0.8855, 0.1285, 0.0393], ["Ge", 0.6473, 0.8657, 0.036], ["Ge", 0.8821, 0.6077, 0.0309], ["Ge", 0.0325, 0.2316, 0.0006], ["Ge", 0.2132, 0.9953, 0.008], ["Ge", 0.9785, 0.7675, 0.9902], ["Ge", 0.2857, 0.4908, 0.004], ["Ge", 0.4885, 0.2905, 0.9944], ["Ge", 0.7834, 0.99, 0.9989], ["Ge", 0.518, 0.7598, 0.9915], ["Ge", 0.7615, 0.451, 0.9972], ["O", 0.8735, 0.5028, 0.5427], ["O", 0.4376, 0.7664, 0.499], ["O", 0.2394, 0.2601, 0.623], ["O", 0.1261, 0.9367, 0.4269], ["Ge", 0.0883, 0.1928, 0.9184], ["Ge", 0.4779, 0.4449, 0.8637], ["O", 0.9592, 0.909, 0.8562], ["O", 0.0575, 0.5639, 0.8618], ["Ge", 0.8219, 0.2806, 0.8729], ["O", 0.7557, 0.952, 0.495], ["O", 0.0093, 0.3648, 0.5951], ["O", 0.0569, 0.7428, 0.9481], ["O", 0.7456, 0.7878, 0.834], ["O", 0.72, 0.0867, 0.9652], ["O", 0.4278, 0.1922, 0.791], ["Ge", 0.364, 0.3777, 0.4543], ["O", 0.12, 0.335, 0.7464], ["O", 0.6509, 0.7461, 0.6445], ["Ge", 0.1731, 0.6466, 0.9353], ["O", 0.4649, 0.2625, 0.4581], ["O", 0.5156, 0.892, 0.9628], ["O", 0.0879, 0.1617, 0.406], ["Si", 0.3571, 0.2593, 0.5969], ["Ge", 0.8888, 0.0162, 0.8828], ["O", 0.7497, 0.1211, 0.7494], ["Ge", 0.3837, 0.7182, 0.8722], ["O", 0.651, 0.2637, 0.5893], ["Ge", 0.219, 0.1522, 0.5342], ["O", 0.8746, 0.1449, 0.8563], ["O", 0.323, 0.0943, 0.8551], ["Ge", 0.8497, 0.8936, 0.461], ["O", 0.754, 0.4476, 0.477], ["O", 0.3074, 0.8, 0.8392], ["O", 0.0227, 0.2775, 0.9539], ["O", 0.5251, 0.7873, 0.8778], ["O", 0.5347, 0.6474, 0.9574], ["O", 0.3196, 0.7705, 0.7026], ["O", 0.898, 0.8112, 0.6479], ["O", 0.4389, 0.3782, 0.6015], ["O", 0.2003, 0.5608, 0.7201], ["O", 0.7987, 0.7397, 0.7121], ["O", 0.2917, 0.1194, 0.4926], ["Ge", 0.897, 0.382, 0.6775], ["O", 0.2888, 0.9521, 0.9672], ["Ge", 0.573, 0.144, 0.5698], ["O", 0.086, 0.2301, 0.5374], ["O", 0.0522, 0.0743, 0.4846], ["O", 0.7635, 0.3373, 0.832], ["O", 0.9391, 0.5079, 0.4303], ["O", 0.192, 0.7707, 0.7692], ["O", 0.9859, 0.7318, 0.805], ["O", 0.1277, 0.1118, 0.9907], ["Ge", 0.6641, 0.6814, 0.6018], ["O", 0.2968, 0.9843, 0.785], ["O", 0.5655, 0.8675, 0.7069], ["Ge", 0.0206, 0.5867, 0.8154], ["O", 0.8927, 0.4032, 0.8928], ["O", 0.3209, 0.7722, 0.4332], ["O", 0.6524, 0.6393, 0.513], ["Ge", 0.682, 0.815, 0.8778], ["O", 0.7743, 0.7788, 0.4397], ["O", 0.8789, 0.8836, 0.9769], ["O", 0.999, 0.6097, 0.6042], ["O", 0.3544, 0.4203, 0.7624], ["O", 0.5775, 0.2773, 0.9554], ["O", 0.2365, 0.6453, 0.4883], ["Ge", 0.4589, 0.7668, 0.7243], ["Ge", 0.4431, 0.1317, 0.4831], ["O", 0.0592, 0.7528, 0.703], ["O", 0.4463, 0.4967, 0.4377], ["Ge", 0.886, 0.8381, 0.8196], ["O", 0.8873, 0.5189, 0.8056], ["O", 0.4461, 0.1422, 0.5989], ["O", 0.1766, 0.1956, 0.8018], ["Ge", 0.0036, 0.4975, 0.5707], ["Ge", 0.2626, 0.5334, 0.5201], ["O", 0.6144, 0.427, 0.5394], ["O", 0.8628, 0.9343, 0.7833], ["O", 0.795, 0.3034, 0.9803], ["Ge", 0.5093, 0.6714, 0.5305], ["O", 0.3124, 0.2555, 0.5543], ["O", 0.3695, 0.3789, 0.9801], ["Ge", 0.1912, 0.7148, 0.7241], ["Ge", 0.4253, 0.0148, 0.9575], ["O", 0.9261, 0.9889, 0.5516], ["O", 0.2866, 0.4046, 0.4947], ["O", 0.6536, 0.5249, 0.6083], ["O", 0.4034, 0.3236, 0.8836], ["O", 0.1855, 0.0194, 0.5572], ["O", 0.9971, 0.0656, 0.9152], ["O", 0.2392, 0.1664, 0.9249], ["Ge", 0.0422, 0.4403, 0.8904], ["O", 0.2552, 0.3425, 0.4223], ["O", 0.1475, 0.5315, 0.7946], ["O", 0.5318, 0.1373, 0.5224], ["Ge", 0.4707, 0.3349, 0.7794], ["Ge", 0.5856, 0.4042, 0.5866], ["O", 0.8879, 0.9956, 0.4256], ["O", 0.3984, 0.5667, 0.542], ["O", 0.7992, 0.7309, 0.5826], ["Ge", 0.8734, 0.3911, 0.4532], ["Si", 0.0683, 0.24, 0.7766], ["O", 0.1379, 0.5141, 0.5471], ["O", 0.2457, 0.6133, 0.9766], ["Ge", 0.1013, 0.9314, 0.4747], ["O", 0.9141, 0.9658, 0.7082], ["O", 0.0519, 0.8463, 0.592], ["Si", 0.3086, 0.7644, 0.4784], ["O", 0.2296, 0.8749, 0.4936], ["Ge", 0.8815, 0.0405, 0.7493], ["O", 0.0131, 0.2772, 0.6652], ["Ge", 0.6422, 0.5927, 0.9264], ["Si", 0.8556, 0.3818, 0.8003], ["Ge", 0.2069, 0.4586, 0.7562], ["O", 0.1003, 0.2983, 0.8819], ["O", 0.6371, 0.1323, 0.4088], ["O", 0.9778, 0.308, 0.8042], ["O", 0.4413, 0.78, 0.7725], ["O", 0.988, 0.3255, 0.4774], ["Ge", 0.7331, 0.5073, 0.5208], ["O", 0.4596, 0.0904, 0.9174], ["O", 0.1151, 0.5042, 0.9281], ["Ge", 0.9366, 0.7509, 0.6056], ["O", 0.0365, 0.1098, 0.6125], ["Ge", 0.9816, 0.1979, 0.5035], ["O", 0.732, 0.2322, 0.9085], ["O", 0.5929, 0.4923, 0.8929], ["O", 0.7469, 0.9511, 0.893], ["O", 0.4726, 0.0195, 0.4501], ["Ge", 0.0803, 0.2559, 0.6226], ["O", 0.8028, 0.3685, 0.7596], ["O", 0.5729, 0.311, 0.7437], ["O", 0.7404, 0.5156, 0.9538], ["Ge", 0.3562, 0.1807, 0.8933], ["O", 0.0027, 0.1334, 0.7557], ["O", 0.7298, 0.7059, 0.9087], ["O", 0.3873, 0.5692, 0.8592], ["O", 0.5537, 0.6467, 0.7123], ["Ge", 0.9225, 0.8181, 0.6952], ["O", 0.8225, 0.283, 0.4238], ["O", 0.5259, 0.4062, 0.8193], ["Ge", 0.0501, 0.9963, 0.5803], ["Ge", 0.6575, 0.7475, 0.6925], ["O", 0.7757, 0.282, 0.6904], ["O", 0.6251, 0.6254, 0.4088], ["Ge", 0.7937, 0.0384, 0.5336], ["O", 0.8341, 0.1794, 0.5164], ["O", 0.9788, 0.8394, 0.482], ["Ge", 0.3114, 0.8337, 0.7924], ["O", 0.684, 0.0361, 0.5679], ["O", 0.547, 0.7316, 0.574], ["O", 0.2816, 0.7217, 0.9094], ["Ge", 0.3059, 0.1178, 0.8078], ["Ge", 0.7187, 0.2661, 0.7349], ["O", 0.1302, 0.6299, 0.4077], ["Si", 0.7108, 0.2247, 0.9524], ["O", 0.4377, 0.1316, 0.9958]]}, "structure_after_r2scan": {"lattice_angstrom": [[11.361, 0.0, 0.0], [0.0, 11.361, 0.0], [0.0, 0.0, 36.099]], "sites_fractional": [["Ge", 0.023, 0.0142, 0.3976], ["Ge", 0.2115, 0.2376, 0.3878], ["Ge", 0.0212, 0.5323, 0.3896], ["Ge", 0.2369, 0.7339, 0.3921], ["Ge", 0.5195, 0.0345, 0.4012], ["Ge", 0.7397, 0.2257, 0.3859], ["Ge", 0.5165, 0.522, 0.3932], ["Ge", 0.7274, 0.7316, 0.3938], ["Ge", 0.1144, 0.3799, 0.35], ["Ge", 0.3717, 0.1257, 0.3579], ["Ge", 0.1256, 0.8776, 0.3542], ["Ge", 0.3752, 0.6247, 0.3537], ["Ge", 0.6231, 0.3762, 0.3552], ["Ge", 0.8819, 0.1122, 0.352], ["Ge", 0.6167, 0.881, 0.3591], ["Ge", 0.8734, 0.6344, 0.3531], ["Ge", 0.9932, 0.2478, 0.313], ["Ge", 0.2531, 0.9995, 0.3153], ["Ge", 0.0017, 0.7546, 0.3139], ["Ge", 0.2511, 0.5, 0.314], ["Ge", 0.497, 0.2504, 0.316], ["Ge", 0.7465, 0.9957, 0.3152], ["Ge", 0.4997, 0.7533, 0.3158], ["Ge", 0.7503, 0.5002, 0.3152], ["Ge", 0.125, 0.125, 0.2754], ["Ge", 0.375, 0.375, 0.2754], ["Ge", 0.125, 0.625, 0.2754], ["Ge", 0.375, 0.875, 0.2754], ["Ge", 0.625, 0.125, 0.2754], ["Ge", 0.875, 0.375, 0.2754], ["Ge", 0.625, 0.625, 0.2754], ["Ge", 0.875, 0.875, 0.2754], ["Ge", 0.0, 0.0, 0.236], ["Ge", 0.25, 0.25, 0.236], ["Ge", 0.0, 0.5, 0.236], ["Ge", 0.25, 0.75, 0.236], ["Ge", 0.5, 0.0, 0.236], ["Ge", 0.75, 0.25, 0.236], ["Ge", 0.5, 0.5, 0.236], ["Ge", 0.75, 0.75, 0.236], ["Ge", 0.125, 0.375, 0.1967], ["Ge", 0.375, 0.125, 0.1967], ["Ge", 0.125, 0.875, 0.1967], ["Ge", 0.375, 0.625, 0.1967], ["Ge", 0.625, 0.375, 0.1967], ["Ge", 0.875, 0.125, 0.1967], ["Ge", 0.625, 0.875, 0.1967], ["Ge", 0.875, 0.625, 0.1967], ["Ge", 0.0, 0.25, 0.1574], ["Ge", 0.25, 0.0, 0.1574], ["Ge", 0.0, 0.75, 0.1574], ["Ge", 0.25, 0.5, 0.1574], ["Ge", 0.5, 0.25, 0.1574], ["Ge", 0.75, 0.0, 0.1574], ["Ge", 0.5, 0.75, 0.1574], ["Ge", 0.75, 0.5, 0.1574], ["Ge", 0.125, 0.125, 0.118], ["Ge", 0.375, 0.375, 0.118], ["Ge", 0.125, 0.625, 0.118], ["Ge", 0.375, 0.875, 0.118], ["Ge", 0.625, 0.125, 0.118], ["Ge", 0.875, 0.375, 0.118], ["Ge", 0.625, 0.625, 0.118], ["Ge", 0.875, 0.875, 0.118], ["Ge", 0.9979, 0.9991, 0.0795], ["Ge", 0.2524, 0.2512, 0.0784], ["Ge", 0.0025, 0.5001, 0.0769], ["Ge", 0.2485, 0.7485, 0.0782], ["Ge", 0.5111, 0.9882, 0.0782], ["Ge", 0.7485, 0.2482, 0.0784], ["Ge", 0.4968, 0.5103, 0.0805], ["Ge", 0.7584, 0.7378, 0.0762], ["Ge", 0.1309, 0.3771, 0.0385], ["Ge", 0.36, 0.0951, 0.0441], ["Ge", 0.0996, 0.8527, 0.0407], ["Ge", 0.3882, 0.6413, 0.0388], ["Ge", 0.6095, 0.3747, 0.0435], ["Ge", 0.8816, 0.1292, 0.0397], ["Ge", 0.6418, 0.8679, 0.0365], ["Ge", 0.8757, 0.6067, 0.0312], ["Ge", 0.0276, 0.2304, 0.001], ["Ge", 0.2079, 0.9965, 0.0085], ["Ge", 0.9701, 0.7689, 0.9914], ["Ge", 0.2791, 0.4931, 0.0062], ["Ge", 0.4794, 0.2935, 0.9957], ["Ge", 0.7776, 0.9916, 0.0004], ["Ge", 0.5122, 0.7645, 0.9916], ["Ge", 0.7499, 0.4519, 0.9978], ["O", 0.8715, 0.503, 0.5415], ["O", 0.4379, 0.7609, 0.4984], ["O", 0.2348, 0.254, 0.6203], ["O", 0.1259, 0.9302, 0.4273], ["Ge", 0.0722, 0.1922, 0.9171], ["Ge", 0.4601, 0.4437, 0.8638], ["O", 0.9425, 0.9153, 0.8529], ["O", 0.0351, 0.5688, 0.8641], ["Ge", 0.8043, 0.2812, 0.8734], ["O", 0.7544, 0.9422, 0.4944], ["O", 0.0047, 0.3681, 0.5938], ["O", 0.0457, 0.7435, 0.9487], ["O", 0.7294, 0.7906, 0.8336], ["O", 0.7102, 0.0879, 0.9672], ["O", 0.3805, 0.1959, 0.7803], ["Ge", 0.3686, 0.3699, 0.4528], ["O", 0.1091, 0.324, 0.7487], ["O", 0.6375, 0.7326, 0.6465], ["Ge", 0.1603, 0.6445, 0.9372], ["O", 0.4638, 0.2504, 0.4565], ["O", 0.5105, 0.8994, 0.964], ["O", 0.0947, 0.1537, 0.4064], ["Si", 0.3543, 0.2485, 0.5943], ["Ge", 0.8729, 0.0169, 0.8818], ["O", 0.7316, 0.1257, 0.7503], ["Ge", 0.3748, 0.7171, 0.8744], ["O", 0.6495, 0.258, 0.5877], ["Ge", 0.2144, 0.1346, 0.5324], ["O", 0.8554, 0.1462, 0.8559], ["O", 0.3326, 0.1057, 0.8513], ["Ge", 0.8499, 0.8871, 0.4599], ["O", 0.7557, 0.4401, 0.4756], ["O", 0.3039, 0.8119, 0.844], ["O", 0.013, 0.2745, 0.954], ["O", 0.5161, 0.7839, 0.8811], ["O", 0.5246, 0.6524, 0.9571], ["O", 0.2928, 0.7676, 0.7086], ["O", 0.9058, 0.7423, 0.6564], ["O", 0.4341, 0.3693, 0.598], ["O", 0.1563, 0.5609, 0.7238], ["O", 0.7702, 0.744, 0.7166], ["O", 0.2962, 0.0983, 0.4927], ["Ge", 0.8814, 0.3766, 0.6706], ["O", 0.2825, 0.9528, 0.9673], ["Ge", 0.5725, 0.1363, 0.5686], ["O", 0.0866, 0.2226, 0.538], ["O", 0.0663, 0.0648, 0.4896], ["O", 0.7413, 0.3384, 0.8333], ["O", 0.9453, 0.5033, 0.4311], ["O", 0.1911, 0.742, 0.7785], ["O", 0.9681, 0.7295, 0.8052], ["O", 0.1241, 0.1128, 0.9904], ["Ge", 0.6583, 0.6721, 0.6029], ["O", 0.2643, 0.9788, 0.7869], ["O", 0.5386, 0.8644, 0.7051], ["Ge", 0.9999, 0.585, 0.8172], ["O", 0.8754, 0.4034, 0.8936], ["O", 0.3222, 0.77, 0.4322], ["O", 0.653, 0.6353, 0.5125], ["Ge", 0.6721, 0.8119, 0.8783], ["O", 0.7772, 0.7717, 0.4383], ["O", 0.8702, 0.884, 0.9781], ["O", 0.0112, 0.614, 0.598], ["O", 0.3358, 0.4361, 0.7624], ["O", 0.5701, 0.2799, 0.9573], ["O", 0.2444, 0.6317, 0.4847], ["Ge", 0.437, 0.768, 0.727], ["Ge", 0.4455, 0.1203, 0.4818], ["O", 0.0334, 0.7812, 0.7214], ["O", 0.4533, 0.4881, 0.4371], ["Ge", 0.8686, 0.8392, 0.8175], ["O", 0.8666, 0.5171, 0.8078], ["O", 0.4468, 0.1348, 0.5983], ["O", 0.141, 0.182, 0.8063], ["Ge", 0.0055, 0.4961, 0.5668], ["Ge", 0.2678, 0.5242, 0.5179], ["O", 0.6137, 0.4225, 0.5376], ["O", 0.8441, 0.9278, 0.7794], ["O", 0.7884, 0.3052, 0.9811], ["Ge", 0.5093, 0.6663, 0.5297], ["O", 0.3115, 0.2365, 0.5521], ["O", 0.3618, 0.3828, 0.9809], ["Ge", 0.1663, 0.7138, 0.7314], ["Ge", 0.417, 0.0195, 0.9579], ["O", 0.9218, 0.9689, 0.5522], ["O", 0.2987, 0.3935, 0.4949], ["O", 0.648, 0.5156, 0.608], ["O", 0.3813, 0.3323, 0.8875], ["O", 0.1797, 0.009, 0.5597], ["O", 0.9798, 0.0661, 0.9144], ["O", 0.2214, 0.1565, 0.9207], ["Ge", 0.0244, 0.4425, 0.8917], ["O", 0.2553, 0.34, 0.422], ["O", 0.1221, 0.5127, 0.7989], ["O", 0.5364, 0.1288, 0.5209], ["Ge", 0.4443, 0.3351, 0.7769], ["Ge", 0.5812, 0.3969, 0.5843], ["O", 0.8924, 0.9935, 0.427], ["O", 0.3985, 0.5625, 0.5419], ["O", 0.795, 0.7278, 0.5873], ["Ge", 0.8767, 0.3848, 0.4519], ["Si", 0.0445, 0.2322, 0.7772], ["O", 0.1397, 0.5035, 0.5434], ["O", 0.2273, 0.6129, 0.9793], ["Ge", 0.1015, 0.9207, 0.4743], ["O", 0.8783, 0.9638, 0.7041], ["O", 0.0358, 0.8579, 0.6046], ["Si", 0.31, 0.7563, 0.477], ["O", 0.2256, 0.8587, 0.4945], ["Ge", 0.8591, 0.0389, 0.7464], ["O", 0.0067, 0.2805, 0.6627], ["Ge", 0.6294, 0.5912, 0.9262], ["Si", 0.8306, 0.3821, 0.8006], ["Ge", 0.1833, 0.4555, 0.7582], ["O", 0.0824, 0.3012, 0.8816], ["O", 0.6377, 0.132, 0.4083], ["O", 0.949, 0.3021, 0.8024], ["O", 0.4322, 0.7942, 0.775], ["O", 0.9874, 0.3169, 0.4776], ["Ge", 0.7324, 0.5025, 0.5187], ["O", 0.4471, 0.0977, 0.9179], ["O", 0.1011, 0.5029, 0.9292], ["Ge", 0.9343, 0.742, 0.6089], ["O", 0.0216, 0.1143, 0.6107], ["Ge", 0.9834, 0.1894, 0.5035], ["O", 0.7218, 0.2293, 0.9102], ["O", 0.5757, 0.4904, 0.8931], ["O", 0.7361, 0.9469, 0.8943], ["O", 0.4769, 0.0099, 0.4485], ["Ge", 0.0763, 0.2563, 0.6197], ["O", 0.7731, 0.3765, 0.7604], ["O", 0.5516, 0.31, 0.7429], ["O", 0.7269, 0.5163, 0.9544], ["Ge", 0.3437, 0.1835, 0.8924], ["O", 0.9831, 0.1278, 0.7537], ["O", 0.7218, 0.6989, 0.9074], ["O", 0.378, 0.5728, 0.8568], ["O", 0.5302, 0.6455, 0.7161], ["Ge", 0.9, 0.8107, 0.6992], ["O", 0.8285, 0.2772, 0.4221], ["O", 0.498, 0.3871, 0.8201], ["Ge", 0.0417, 0.9936, 0.5815], ["Ge", 0.6333, 0.7424, 0.6941], ["O", 0.7652, 0.2812, 0.6909], ["O", 0.6281, 0.6199, 0.4074], ["Ge", 0.7931, 0.026, 0.5332], ["O", 0.8373, 0.1666, 0.5169], ["O", 0.9767, 0.8331, 0.4824], ["Ge", 0.3002, 0.8331, 0.7965], ["O", 0.6842, 0.0285, 0.5679], ["O", 0.5467, 0.7244, 0.5737], ["O", 0.2745, 0.712, 0.9118], ["Ge", 0.2794, 0.1175, 0.8063], ["Ge", 0.6999, 0.2696, 0.7343], ["O", 0.1295, 0.63, 0.4068], ["Si", 0.7024, 0.2254, 0.9542], ["O", 0.4294, 0.1352, 0.9961]]}, "definitions": "The barrier for holes is the channel's valence edge less the insulator's, and that for electrons is the insulator's conduction edge less the channel's. By our own rule, the glass's valence edge passes over one filled level for every 20 anions, which in oxides usually puts it 0.2 to 0.7 eV under the highest, and with nitrogen can put it further. Its conduction edge passes over up to as many empty levels that are spread over fewer than ten atoms.", "run_times": ["r²SCAN and HSE06 on the channel's crystal in our DFT code (8 atoms): 44 s on 16 vCPUs (Intel Xeon).", "melt, quench and vibrations of the glass with PET-MAD, 6 runs (114 atoms): 1,705 to 5,040 s each on 4 vCPUs (AMD EPYC, Intel Xeon).", "r²SCAN relaxation of the glass in our DFT code, 6 runs (114 atoms): 172 to 354 s each on 16 vCPUs (AMD EPYC, Intel Xeon).", "levels of the glass in our DFT code, once with HSE06 and twice with dielectric-dependent PBE0, 6 runs (114 atoms): 438 to 730 s each on 16 vCPUs (AMD EPYC, Intel Xeon).", "melt and quench of the insulator on the channel with PET-MAD, 10 runs (245 atoms): 631 to 1,643 s each on 16 vCPUs (AMD EPYC, Intel Xeon).", "r²SCAN relaxation of the stack in our DFT code, 10 runs (245 atoms): 333 to 1,395 s each on 16 vCPUs (AMD EPYC, Intel Xeon)."]}